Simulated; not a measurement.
{"formula": "Co3Rh", "space_group": "Pm-3m", "property": "orbital make-up of the electronic states", "method": {"name": "r²SCAN, with Löwdin's projections of the states", "program": "our DFT code", "known_error": "In our tests on 61 crystals, our DFT code and VASP agreed within 0.05 eV on a centre and 1 point on a share nine times in ten, but another choice of orbitals often changes a share by 10 to 60% of itself, and typically moves a centre by 0.1 eV, or by 0.3 for an early metal's d and 0.7 for a metal's p."}, "notes": ["Our DFT code projects the states on free atoms' orbitals, made orthogonal by Löwdin's method, and our own script averages over energy, so counts and shares are approximate.", "A shell's centre is the mean energy of the middle 80% of its filled states, over all its element's atoms, and its marks are the means around their 10% and 90% points. Its count includes its share of the bonds, so a formally empty shell has one too.", "Energies are from the Fermi level, and states are counted down to −12 eV. A shell may have gaps between its marks, so its centre is a mean and needn't be a level. Weight in a distant band can pull a mark far out, and the centre too.", "Densities of states are of both spins, and are converged to about 5%, except beside narrow peaks and in dips. Those at the Fermi level are averaged over about 0.1 eV, so beside a steep edge they take in its tail.", "The rest of the states lies in shells that aren't named, such as most elements' outer s, or in no orbital, as between the atoms. Most metals' empty p shells aren't projected on, so their neighbours' counts and shares take in part of that weight.", "The remaining notes are on the crystal's structure and ground state.", "r²SCAN puts the magnetic metals Cr, Fe and Co too low in energy beside many of their compounds, so one that has been made can seem unstable, most of all where that element is among its competing phases.", "r²SCAN can give a metal moments that are too large, or that the real one lacks, and can choose the wrong order."], "caution": "The crystal's structure or ground state is in some doubt; see the notes after the results.", "structure": {"cell": {"a": 3.623}, "sites": [["Co", "3c", 0, 0.5, 0.5], ["Rh", "1a", 0, 0, 0]], "relaxed_in": "r²SCAN", "starting_structure": "a calculated one from the Open Quantum Materials Database"}, "values": {"filled_shells": {"Co 3d": {"electrons_per_atom": 7.7, "centre_eV": -2.93, "lower_mark_eV": -5.1, "upper_mark_eV": -0.9}, "Rh 4d": {"electrons_per_atom": 8.4, "centre_eV": -3.16, "lower_mark_eV": -5.5, "upper_mark_eV": -1.0}}, "states_at_the_fermi_level_per_eV_per_atom": 0.81, "mean_states_per_eV_per_atom_in_ranges_from_the_fermi_level": {"−1.5 to 0 eV": 1.15, "−0.3 to 0 eV": 0.76, "0 to 0.3 eV": 0.75, "0 to 1.5 eV": 1.11}, "shares_at_the_fermi_level_percent": {"Co 3d": 66, "Rh 4d": 19, "the rest": 14}, "states_at_the_fermi_level_per_eV_per_atom_of_its_element": {"Co 3d": 0.72, "Rh 4d": 0.62}}, "ground_state": {"method": "r²SCAN", "program": "our DFT code", "energy_above_hull_meV_per_atom": 18, "magnetic_order": "ferromagnetic"}, "notes_on_the_results": {"notes": ["Within 1.5 eV of the Fermi level the density of states, per eV and atom and averaged over about 0.1 eV, is highest (1.98) at −1.10 eV. It stays above half of that from −2.53 to −0.73 eV, which reaches beyond those 1.5 eV. Within 1.5 eV of the Fermi level it is lowest (0.70) at −0.30 eV.", "The remaining notes are on the crystal's structure and ground state.", "The ground state leaves out spin–orbit coupling, which is strong on Rh, and can change or remove the moments, and with them the order and any gap."]}, "run_times": {"this_property": ["Our DFT code, r²SCAN single point with density of states (4 atoms, 10×10×10 k-mesh, 18×18×18 k-mesh for the density of states, spin-polarised): 28 s on 4 vCPUs (AMD EPYC)."]}}